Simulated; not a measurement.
{"formula": "ZrTi3Au4", "space_group": "P4mm", "property": "magnetic ground state among collinear orders", "method": {"name": "r²SCAN", "program": "dft", "known_error": "On metals with no moment on V to Ni or in an f shell in our tests, it told rightly whether a magnet has a net moment or is an antiferromagnet in 4 of 7, gave moments to 7 of 18 that have no magnetic order, and made weak magnets' moments several times too large. Its competing phases and elements may have used any of our builds. Put on one zero, their energies agreed within 0.13 meV per atom in nine of ten, but about one magnetic run in fifty ended in another state."}, "notes": ["The values leave out spin–orbit coupling."], "structure": {"cell": {"a": 4.789, "c": 6.153}, "sites": [["Zr", "1a", 0, 0, 0], ["Ti", "1b", 0.5, 0.5, 0.0074], ["Ti", "2c", 0.5, 0, 0.2839], ["Au", "1a", 0, 0, 0.498], ["Au", "1b", 0.5, 0.5, 0.5008], ["Au", "2c", 0.5, 0, 0.7694]], "relaxed_in": "r²SCAN", "starting_structure": "a calculated one from the Open Quantum Materials Database"}, "values": {"magnetic_order": "none", "kind_of_order_is_decided_in_this_method": true, "net_moment_μB_per_formula_unit": 0.0}, "ground_state": {"method": "r²SCAN", "program": "dft", "energy_above_hull_meV_per_atom": 40}, "notes_on_the_results": {"notes": ["No lower state came from starting with parallel or opposed spins."]}}